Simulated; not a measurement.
{"material": "P4₁2₁2 SiO₂(100) on Pm-3m NiAl(110)", "what": "A dielectric film's permittivity, and the inverse capacitance of its ideal interface, calculated in r²SCAN+rVV10", "check_against_measurements": "The interface capacitance from this method failed its check against measurements, so it is only an ideal, abrupt interface's and shouldn't be taken for a real device's. On six measured capacitors it did worse than guessing, being about 60 m²/F too low for two of amorphous Al₂O₃, for which sapphire stood in, and from 7 too low to 9 too high for the others. The permittivities were far better than guessing, but also missed the bars that were set beforehand: the static one through a few crystals with soft modes, and the electronic one narrowly.", "cell": {"method": "Both lattices are from r²SCAN+rVV10 in VASP, and the electrode is strained to fit the film. This is the pair's smallest fit, whose faces needn't be those that would grow. The learned potential PET-MAD, with D3's dispersion, relaxed 32 placings and chose the endings and how the two lie. r²SCAN+rVV10 in our DFT code then relaxed the stack to 0.01 eV/Å, within any symmetry that it nearly had, and with the electrode's last 3 Å held where that potential left it. The DFT runs have no spin. It wasn't searched for unstable modes, and nothing tests whether the two would react.", "film": {"bulk_lattice_lengths_A": [4.954, 4.954, 6.855], "atoms": 60, "thickness_between_outer_atoms_A": 23.3, "plane_at_the_interface_before_relaxing": "1 Si and 1 O"}, "electrode": {"bulk_lattice_lengths_A": [2.857, 2.857, 2.857], "atoms": 30, "thickness_between_outer_atoms_A": 8.4, "plane_at_the_interface_before_relaxing": "3 Ni and 3 Al", "strain_in_the_plane": "+0.1% and −2.1%"}, "shortest_distance_across": "1.82 Å, from the electrode's Al to the film's O"}, "definitions": "The permittivity is along the film's normal. For a film of thickness t, 1/C per area is t/(ε ε₀) plus this one interface's inverse capacitance, and a capacitor's other interface adds its own. t counts from where the film would begin if all its atoms had the density of its middle, and each Å by which that plane is moved into the film adds 11.29/ε m²/F. A negative value only means that the film acts thinner than t. The added oxide thickness is the same quantity in Å of SiO₂. The electrode's imperfect screening is included. A small part of that, the Fermi level's rise within its bands, was worked out from its levels outside the program. Here t counts from 1.01 Å above the electrode's highest atom. Our DFT code's own output counts t from the input's dielectric_boundary, midway between the two sides, and lacks that small part, so it prints another value.", "with_relaxed_ions": {"method": "r²SCAN+rVV10, on 5×4 k-points with 0.15 eV of Gaussian smearing. A charged sheet over the film draws in 3×10¹² electrons per cm², and the values come from a straight line through the potential's change in the film. The ions relax in its field, at 0 K, with the film free along its normal and in shear but clamped in its plane. Constant forces cancel those that the first relaxation left.", "program": "Our DFT code (PAW, 500 eV)", "known_error": "The permittivity was a median of 4% from measurements at room temperature, on 39 crystals, but four of the five measured above 30 came out 18 to 110% too high. The inverse capacitance failed its check, and in trials on about 40 stacks a thicker film, a tighter relaxation or an electrode's finer k-mesh moved it by up to 0.8 m²/F, but for one that then fell into another structure.", "warnings": ["Some of these results are doubtful; see the notes after them."], "errors_from_the_lines_bend_and_any_leak_alone": {"permittivity": 0.04, "inverse_capacitance_m2_per_F": 0.3}, "static_permittivity": 4.11, "inverse_interface_capacitance_m2_per_F": -2.0, "added_oxide_thickness_A": -0.7, "notes_on_the_results": {"warnings": ["The gate stack's results may be inaccurate because the permittivity varies by 1.0% near the middle of the film. Use a thicker film of one material."]}}, "with_frozen_ions": {"method": "r²SCAN+rVV10, on 5×4 k-points with 0.15 eV of Gaussian smearing. A charged sheet over the film draws in 3×10¹² electrons per cm², and the values come from a straight line through the potential's change in the film. The ions are frozen.", "program": "Our DFT code (PAW, 500 eV)", "known_error": "The permittivity was 5% too high on average, against 36 measured crystals. This inverse capacitance wasn't compared with measurements. A k-mesh twice as fine moved it by up to 0.3 m²/F on ten electrodes. VASP repeated it within 0.5 on five of the six stacks that had a value in both codes.", "errors_from_the_lines_bend_and_any_leak_alone": {"permittivity": 0.005, "inverse_capacitance_m2_per_F": 0.1}, "electronic_permittivity": 2.27, "inverse_interface_capacitance_m2_per_F": -1.0, "added_oxide_thickness_A": -0.4}, "bulk_crystal": {"method": "The dielectric response of the film's bulk crystal in r²SCAN+rVV10, along the film's normal, at 0 K and in a fixed cell", "program": "our DFT code", "known_error": "Against measurements, the electronic value was 5% too high on average (41 crystals). The static one was a median of 5% off (43), but up to 60% too high where a mode is soft, and over three times too high in rutile.", "pressure_at_this_lattice_GPa": -0.6, "static_permittivity": 4.1, "electronic_permittivity": 2.25}, "structure": {"about": "As relaxed above. The first 60 atoms are the film's.", "cell_in_the_plane_A": [[4.954, 0.0], [0.0, 6.855]], "symbols": "O Si O O Si O O Si O O Si O O Si O O Si O O Si O O Si O O Si O O Si O O Si O O Si O O Si O O Si O O Si O O Si O O Si O O Si O O Si O O Si O Ni Al Ni Al Ni Al Ni Al Ni Al Ni Al Ni Al Ni Al Ni Al Ni Al Ni Al Ni Al Ni Al Ni Al Ni Al", "positions_A": "1.00 3.60 39.03; 3.98 6.64 38.38; 0.54 6.32 38.58; 2.94 5.52 38.61; 1.41 4.88 38.32; 3.55 1.24 37.97; 1.36 4.81 36.66; 3.40 1.79 36.43; 1.88 2.19 36.14; 4.36 3.04 36.13; 0.94 3.48 35.85; 3.81 0.46 35.58; 1.07 3.86 34.28; 3.95 0.02 34.02; 0.52 6.43 33.75; 2.99 5.61 33.71; 1.47 5.17 33.42; 3.58 1.31 33.13; 1.31 4.76 31.86; 3.41 1.75 31.58; 1.88 2.20 31.33; 4.36 3.02 31.25; 0.94 3.46 30.98; 3.77 0.47 30.67; 1.11 3.88 29.43; 3.95 0.03 29.13; 0.53 6.44 28.90; 3.01 5.62 28.79; 1.47 5.18 28.54; 3.61 1.31 28.21; 1.28 4.76 27.00; 3.40 1.75 26.67; 1.87 2.20 26.46; 4.35 3.01 26.31; 0.93 3.46 26.09; 3.73 0.47 25.75; 1.15 3.88 24.55; 3.96 0.03 24.21; 0.54 6.43 24.03; 3.01 5.64 23.83; 1.48 5.18 23.64; 3.66 1.33 23.29; 1.22 4.75 22.11; 3.40 1.75 21.76; 1.86 2.21 21.61; 4.35 2.99 21.33; 0.93 3.46 21.18; 3.66 0.44 20.84; 1.23 3.88 19.66; 4.01 6.86 19.33; 0.60 6.41 19.28; 3.06 5.64 18.85; 1.50 5.18 18.75; 3.85 1.29 18.37; 1.11 4.86 17.21; 3.27 1.86 17.00; 1.76 2.38 17.24; 4.23 3.11 16.47; 0.94 3.48 16.32; 3.26 0.81 15.77; 3.10 5.58 6.15; 0.62 5.58 6.00; 4.75 4.43 8.14; 3.92 6.72 8.09; 3.13 5.56 10.11; 0.64 5.58 10.15; 4.74 4.44 12.17; 3.91 6.75 12.13; 3.06 5.56 13.97; 0.59 5.59 14.20; 4.75 1.01 6.15; 2.27 1.01 6.00; 1.45 6.72 8.14; 0.62 2.15 8.09; 4.77 1.00 10.11; 2.28 1.01 10.17; 1.44 6.75 12.21; 0.58 2.16 12.19; 4.70 0.97 14.13; 2.14 1.03 14.34; 1.45 3.29 6.15; 3.92 3.29 6.00; 3.10 2.15 8.14; 2.27 4.43 8.09; 1.43 3.28 10.10; 3.91 3.27 10.17; 3.05 2.16 12.33; 2.24 4.43 12.10; 1.42 3.37 14.17; 3.90 3.37 14.35"}, "run_times": ["structure search with the learned potential PET-MAD and D3 (90 atoms): 263 s on 16 vCPUs (AMD EPYC).", "r²SCAN+rVV10 relaxation of the stack in our DFT code (90 atoms): 269 s on 16 vCPUs (AMD EPYC).", "r²SCAN+rVV10 gating of the stack with frozen ions in our DFT code (90 atoms): 753 s on 16 vCPUs (Intel Xeon).", "r²SCAN+rVV10 gating of the stack with relaxed ions in our DFT code (90 atoms): 1,216 s on 16 vCPUs (AMD EPYC).", "r²SCAN+rVV10 dielectric response of the bulk crystal in our DFT code (12 atoms): 39 s on 16 vCPUs (AMD EPYC)."]}